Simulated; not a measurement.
{"material": "Fe(110) on Y₂SiO₅(001) (X2 oxyorthosilicate structure)", "family": "metal films on oxides and halides", "design": {"metal": "Fe(110)", "substrate": "Y2SiO5(001)"}, "interface": "Fe(110) on Y₂SiO₅(001) (X2 oxyorthosilicate structure)", "metal_structure": "bcc", "model": "A clean film on a clean face, at 0 K. It is strained to a common cell with at least six of its atoms to a layer, and never to a smaller one or a multiple of that, even where the two lattices match, so it usually meets the face at many different sites. The work of adhesion is the work to part them, or twice the metal's surface energy if that is less. The contact angle follows from it by the Young–Dupré equation.", "method": "r²SCAN+rVV10 with PAW at 450 eV, in the DFT code. The learned potential PET-MAD searched for the face's reconstruction and the film's placing, and DFT relaxed the lowest that it found, with the ceramic's lower half held and the film's outer layers rigid. There is no dipole correction. Each material's crystal and surface energy, and an insulator's band edges, were calculated once beforehand, and aren't among this design's timed runs.", "check_against_measurements": {"summary": "The work of adhesion was compared with published wetting, mostly read at second hand (Harding 1970, Ogino 1973, Li 1992, Gladkikh 2015, and others). Nearly all is of liquid drops, whose works were divided by 0.78, the median ratio of the liquids' measured tensions to the calculated surface energies. On 46 pairs, changes were 0.73 J/m² off, against 0.84 for predicting none, but changes of substrate alone were no better than predicting none, and Fe, Co and Ni on silica came out about 1 J/m² too low. So the least change is supported only for a change of metal. A single contact angle, fitted to all pairs, does better, at 0.60. Pairs that reacted in the laboratory were left out, though some are allowed here, such as Ti on MgO. The angle was not scored, and the height and the barrier are unchecked. Three pairs that were found later, on Y₂O₃ and BaTiO₃, were missed by 0.4 to 0.6 J/m², and leave those figures nearly as they are. Only 16 of the listed crystals were compared, so the rest are unchecked, as are films of Sb, Bi and compounds.", "properties": {"work of adhesion": {"bar": "missed, with an error in a change of 0.73 J/m² where at most 0.45 was allowed, and 73% of signs right where 80% were needed", "least_change_taken_as_resolved": "0.8 J/m²"}}, "failed": {"a work of adhesion's change between two substrates": "an error in a change of 0.68 J/m², against a bar of 0.45 and 0.60 for predicting no change"}}, "known_limit": "The work to part is the strained film's, while the metal's surface energy is the unstrained one. The contact angle, the cap on the work of adhesion and any interface energy therefore mix the two, and may be biased where the strain changes the film's area by over 5%, as it does in this cell. The size of that bias wasn't calculated.", "warnings": ["PET-MAD has no spin and distorts iron films, so this placing is little better than random. A defect left in the film can lower the work by about 0.25 J/m².", "The pair was screened for reactions by a potential with no spin, which can miss this metal's."], "work_of_adhesion_J_per_m2": 1.36, "work_to_part_J_per_m2": 1.36, "work_to_part_before_sides_relax_J_per_m2": 1.99, "work_to_part_by_PET_MAD_J_per_m2": 1.29, "given_back_as_sides_relax_J_per_m2": {"film": 0.22, "ceramic": 0.42}, "contact_angle_degrees": 122, "metal_surface_energy_J_per_m2": 2.84, "ceramic_surface_energy_mean_of_both_faces_J_per_m2": 1.57, "first_layer_above_highest_ceramic_atom_angstrom": 1.56, "first_layer_to_nearest_ceramic_atom": {"Fe–Y": {"least_angstrom": 2.64, "mean_angstrom": 3.34, "film_atoms": 18, "film_atoms_near_the_least": 2, "near_means_within_angstrom": 0.35}, "Fe–O": {"least_angstrom": 1.93, "mean_angstrom": 2.88, "film_atoms": 18, "film_atoms_near_the_least": 6, "near_means_within_angstrom": 0.35}, "Fe–Si": {"least_angstrom": 3.15, "mean_angstrom": 4.26, "film_atoms": 18, "film_atoms_near_the_least": 3, "near_means_within_angstrom": 0.35}}, "in_the_top_angstrom_of_a_cell_of_the_bare_face": "4 O and 1 Y", "area_angstrom2": 96.4, "film_principal_strains": [-0.029, -0.0429], "angle_as_laid_between_film_shortest_in_plane_bond_and_face_shortest_repeat_degrees": 19.7, "k_mesh": [4, 2, 1], "electron_barrier_with_HSE06_edges_eV": 2.9, "ceramic_HSE06_gap_on_its_mesh_eV": 6.59, "barrier_range_over_the_middle_atoms_eV": 0.81, "barrier_definition": "The bulk's HSE06 conduction edge, lined up on the electrostatic potential at the slab's middle atoms, less the slab's r²SCAN+rVV10 Fermi level. The range is the span of those atoms' line-ups. That span is between single sites of a thin, relaxed slab, and isn't the mean's error. In 173 test designs the innermost atoms alone moved the mean by at most about 0.25 eV.", "bulk_HSE06_and_r2SCAN_edges_seconds_on_16_CPUs": 223, "crystals": ["Y₂SiO₅ is indexed in C2/c, with a = 14.403 Å, b = 6.693 Å, c = 10.373 Å, β = 122.2°, as DFT relaxed it. It started from the Crystallography Open Database's entry 1542007, which PET-MAD relaxed first."], "structure_relaxed_by_PET_MAD": {"cell_angstrom": [[-2.82, 6.069, 0.0], [-13.061, -6.069, 0.0], [0.0, 0.0, 26.495]], "elements": ["Y", "Y", "O", "O", "O", "O", "O", "O", "Y", "Y", "O", "O", "O", "O", "Si", "Si", "Si", "Si", "O", "O", "O", "O", "Y", "Y", "O", "O", "O", "O", "O", "O", "Y", "Y", "Y", "Y", "O", "O", "O", "O", "O", "O", "Y", "Y", "O", "O", "O", "O", "Si", "Si", "Si", "Si", "O", "O", "O", "O", "Y", "Y", "O", "O", "O", "O", "O", "O", "Y", "Y", "Fe", "Fe", "Fe", "Fe", "Fe", "Fe", "Fe", "Fe", "Fe", "Fe", "Fe", "Fe", "Fe", "Fe", "Fe", "Fe", "Fe", "Fe", "Fe", "Fe", "Fe", "Fe", "Fe", "Fe", "Fe", "Fe", "Fe", "Fe", "Fe", "Fe", "Fe", "Fe", "Fe", "Fe", "Fe", "Fe", "Fe", "Fe", "Fe", "Fe", "Fe", "Fe", "Fe", "Fe", "Fe", "Fe", "Fe", "Fe", "Fe", "Fe", "Fe", "Fe", "Fe", "Fe", "Fe", "Fe", "Fe", "Fe", "Fe", "Fe", "Fe", "Fe", "Fe", "Fe", "Fe", "Fe", "Fe", "Fe", "Fe", "Fe", "Fe", "Fe"], "positions_angstrom": [[-6.701, -1.059, 5.669], [-14.642, -1.059, 5.669], [-1.006, -0.247, 5.5], [-8.947, -0.247, 5.5], [-8.597, 3.099, 5.752], [-13.717, -2.97, 5.752], [-5.97, 0.931, 6.25], [-11.09, -5.138, 6.25], [-2.025, 1.644, 6.514], [-9.966, 1.644, 6.514], [-5.805, 4.149, 6.462], [-10.925, -1.92, 6.462], [-3.113, 3.674, 6.711], [-8.233, -2.395, 6.711], [-4.363, 4.751, 6.63], [-9.483, -1.318, 6.63], [-5.326, 0.547, 7.696], [-13.267, 0.547, 7.696], [-5.717, -1.07, 7.769], [-13.658, -1.07, 7.769], [-3.75, 0.838, 7.824], [-11.691, 0.838, 7.824], [-7.203, 3.062, 7.683], [-12.323, -3.008, 7.683], [-1.32, -0.473, 8.027], [-9.261, -0.473, 8.027], [-1.316, 2.332, 8.432], [-9.256, 2.332, 8.432], [-6.22, 1.272, 8.832], [-11.341, -4.798, 8.832], [-2.437, 4.365, 9.018], [-7.558, -1.705, 9.018], [-2.278, 0.833, 9.654], [-10.258, 0.817, 9.642], [-6.508, 3.889, 9.596], [-11.688, -2.252, 9.671], [-3.456, 2.847, 10.51], [-8.54, -3.258, 10.356], [-3.228, 5.846, 10.526], [-8.486, -0.372, 10.574], [-5.552, 2.104, 10.819], [-10.584, -3.924, 10.963], [-6.077, -1.807, 10.845], [-14.052, -1.828, 10.947], [-4.157, 0.115, 10.919], [-12.146, 0.104, 10.87], [-4.504, -1.508, 10.825], [-12.465, -1.519, 10.882], [-0.24, 0.445, 11.995], [-8.255, 0.366, 12.006], [-1.603, 1.38, 11.953], [-9.543, 1.383, 11.982], [-6.823, 0.994, 12.206], [-11.92, -4.982, 12.408], [-2.422, 3.371, 12.455], [-7.626, -2.676, 12.339], [-6.456, 3.941, 12.073], [-11.604, -2.044, 12.169], [-3.864, 1.86, 13.765], [-9.23, -4.043, 13.038], [-3.529, 5.342, 13.072], [-8.774, -0.803, 13.086], [-2.999, -0.204, 12.939], [-11.082, -0.024, 12.989], [-14.329, 1.148, 15.04], [-13.178, -1.016, 15.426], [-14.07, 3.588, 15.194], [-16.526, -0.091, 15.048], [-15.293, -1.99, 15.469], [-16.238, 2.555, 15.234], [-18.742, -0.906, 15.422], [-17.513, -3.012, 15.313], [-18.393, 1.639, 15.186], [-20.807, -1.843, 15.212], [-19.768, -3.968, 15.428], [-20.618, 0.661, 15.152], [-22.945, -2.808, 15.243], [-21.945, -4.922, 15.477], [-22.702, -0.411, 15.235], [-12.035, 2.163, 14.943], [-24.109, -5.995, 15.592], [-24.882, -1.325, 15.097], [-14.756, 2.311, 17.021], [-12.866, 0.86, 16.893], [-11.659, -1.31, 17.147], [-16.935, 1.266, 17.03], [-15.023, -0.167, 16.915], [-13.803, -2.296, 17.154], [-19.143, 0.395, 17.112], [-17.171, -1.262, 17.032], [-15.979, -3.309, 17.132], [-21.301, -0.663, 17.061], [-19.417, -2.291, 17.082], [-18.169, -4.279, 17.12], [-23.5, -1.652, 17.057], [-21.59, -3.22, 17.044], [-20.34, -5.276, 17.14], [-25.639, -2.699, 16.976], [-23.774, -4.196, 16.982], [-22.506, -6.312, 17.143], [-14.46, 0.843, 18.976], [-12.794, -0.843, 18.976], [-13.949, 3.54, 18.976], [-16.637, -0.169, 18.976], [-14.971, -1.855, 18.976], [-16.125, 2.529, 18.976], [-18.814, -1.18, 18.976], [-17.148, -2.866, 18.976], [-18.302, 1.517, 18.976], [-20.99, -2.192, 18.976], [-19.325, -3.878, 18.976], [-20.479, 0.505, 18.976], [-23.167, -3.204, 18.976], [-21.502, -4.89, 18.976], [-22.656, -0.506, 18.976], [-12.283, 1.854, 18.976], [-23.678, -5.901, 18.976], [-24.833, -1.518, 18.976], [-14.204, 2.191, 20.995], [-12.538, 0.505, 20.995], [-10.873, -1.18, 20.995], [-16.381, 1.18, 20.995], [-14.715, -0.506, 20.995], [-13.05, -2.192, 20.995], [-18.558, 0.168, 20.995], [-16.892, -1.518, 20.995], [-15.226, -3.204, 20.995], [-20.735, -0.843, 20.995], [-19.069, -2.529, 20.995], [-17.403, -4.215, 20.995], [-22.912, -1.855, 20.995], [-21.246, -3.541, 20.995], [-19.58, -5.227, 20.995], [-25.088, -2.866, 20.995], [-23.423, -4.552, 20.995], [-21.757, -6.238, 20.995]]}, "structure_relaxed_by_DFT": {"cell_angstrom": [[-2.82, 6.069, 0.0], [-13.061, -6.069, 0.0], [0.0, 0.0, 26.495]], "elements": ["Y", "Y", "O", "O", "O", "O", "O", "O", "Y", "Y", "O", "O", "O", "O", "Si", "Si", "Si", "Si", "O", "O", "O", "O", "Y", "Y", "O", "O", "O", "O", "O", "O", "Y", "Y", "Y", "Y", "O", "O", "O", "O", "O", "O", "Y", "Y", "O", "O", "O", "O", "Si", "Si", "Si", "Si", "O", "O", "O", "O", "Y", "Y", "O", "O", "O", "O", "O", "O", "Y", "Y", "Fe", "Fe", "Fe", "Fe", "Fe", "Fe", "Fe", "Fe", "Fe", "Fe", "Fe", "Fe", "Fe", "Fe", "Fe", "Fe", "Fe", "Fe", "Fe", "Fe", "Fe", "Fe", "Fe", "Fe", "Fe", "Fe", "Fe", "Fe", "Fe", "Fe", "Fe", "Fe", "Fe", "Fe", "Fe", "Fe", "Fe", "Fe", "Fe", "Fe", "Fe", "Fe", "Fe", "Fe", "Fe", "Fe", "Fe", "Fe", "Fe", "Fe", "Fe", "Fe", "Fe", "Fe", "Fe", "Fe", "Fe", "Fe", "Fe", "Fe", "Fe", "Fe", "Fe", "Fe", "Fe", "Fe", "Fe", "Fe", "Fe", "Fe", "Fe", "Fe"], "positions_angstrom": [[-6.701, -1.059, 5.669], [-14.642, -1.059, 5.669], [-1.006, -0.247, 5.5], [-8.947, -0.247, 5.5], [-8.597, 3.099, 5.752], [-13.717, -2.97, 5.752], [-5.97, 0.931, 6.25], [-11.09, -5.138, 6.25], [-2.025, 1.644, 6.514], [-9.966, 1.644, 6.514], [-5.805, 4.149, 6.462], [-10.925, -1.92, 6.462], [-3.113, 3.674, 6.711], [-8.233, -2.395, 6.711], [-4.363, 4.751, 6.63], [-9.483, -1.318, 6.63], [-5.326, 0.547, 7.696], [-13.267, 0.547, 7.696], [-5.717, -1.07, 7.769], [-13.658, -1.07, 7.769], [-3.75, 0.838, 7.824], [-11.691, 0.838, 7.824], [-7.203, 3.062, 7.683], [-12.323, -3.008, 7.683], [-1.32, -0.473, 8.027], [-9.261, -0.473, 8.027], [-1.316, 2.332, 8.432], [-9.256, 2.332, 8.432], [-6.22, 1.272, 8.832], [-11.341, -4.798, 8.832], [-2.437, 4.365, 9.018], [-7.558, -1.705, 9.018], [-2.29, 0.813, 9.651], [-10.275, 0.816, 9.624], [-6.512, 3.901, 9.604], [-11.648, -2.212, 9.639], [-3.439, 2.825, 10.467], [-8.556, -3.24, 10.34], [-3.165, 5.876, 10.479], [-8.482, -0.339, 10.522], [-5.544, 2.117, 10.837], [-10.588, -3.898, 10.948], [-6.083, -1.812, 10.849], [-14.028, -1.867, 10.891], [-4.172, 0.122, 10.948], [-12.185, 0.124, 10.858], [-4.505, -1.498, 10.838], [-12.454, -1.507, 10.848], [-0.278, 0.335, 12.001], [-8.278, 0.384, 11.957], [-1.641, 1.259, 11.964], [-9.589, 1.376, 11.938], [-6.857, 1.018, 12.202], [-11.992, -5.006, 12.482], [-2.383, 3.288, 12.388], [-7.611, -2.674, 12.326], [-6.471, 3.94, 12.091], [-11.597, -2.02, 12.142], [-3.776, 1.976, 13.72], [-9.306, -3.99, 12.954], [-3.549, 5.172, 13.004], [-8.781, -0.786, 13.032], [-3.045, -0.229, 13.041], [-11.14, 0.018, 12.965], [-14.525, 1.211, 14.548], [-12.86, -0.383, 15.472], [-13.975, 3.97, 15.345], [-16.658, 0.2, 15.297], [-14.938, -1.478, 15.337], [-16.125, 2.892, 15.346], [-18.874, -0.772, 15.626], [-17.181, -2.441, 15.221], [-18.295, 1.92, 15.324], [-21.056, -1.732, 15.338], [-19.411, -3.404, 15.308], [-20.509, 0.952, 15.291], [-23.212, -2.782, 15.479], [-21.591, -4.443, 15.327], [-22.673, -0.044, 15.332], [-12.292, 2.233, 14.867], [-23.731, -5.498, 15.617], [-24.826, -1.054, 15.016], [-14.236, 2.558, 17.302], [-12.535, 0.953, 17.426], [-10.902, -0.812, 17.47], [-16.418, 1.586, 17.399], [-14.721, -0.057, 17.334], [-13.075, -1.795, 17.428], [-18.575, 0.616, 17.468], [-16.906, -1.106, 17.395], [-15.249, -2.781, 17.403], [-20.769, -0.399, 17.421], [-19.102, -2.135, 17.47], [-17.43, -3.787, 17.384], [-22.945, -1.407, 17.425], [-21.277, -3.104, 17.414], [-19.616, -4.792, 17.394], [-25.126, -2.467, 17.282], [-23.43, -4.11, 17.492], [-21.791, -5.826, 17.383], [-14.484, 1.265, 19.484], [-12.818, -0.421, 19.484], [-13.972, 3.962, 19.484], [-16.66, 0.253, 19.484], [-14.995, -1.433, 19.484], [-16.149, 2.951, 19.484], [-18.837, -0.758, 19.484], [-17.172, -2.444, 19.484], [-18.326, 1.939, 19.484], [-21.014, -1.77, 19.484], [-19.348, -3.456, 19.484], [-20.503, 0.928, 19.484], [-23.191, -2.782, 19.484], [-21.525, -4.467, 19.484], [-22.68, -0.084, 19.484], [-12.307, 2.276, 19.484], [-23.702, -5.479, 19.484], [-24.857, -1.096, 19.484], [-14.228, 2.614, 21.503], [-12.562, 0.928, 21.503], [-10.897, -0.758, 21.503], [-16.405, 1.602, 21.503], [-14.739, -0.084, 21.503], [-13.073, -1.77, 21.503], [-18.582, 0.59, 21.503], [-16.916, -1.096, 21.503], [-15.25, -2.782, 21.503], [-20.759, -0.421, 21.503], [-19.093, -2.107, 21.503], [-17.427, -3.793, 21.503], [-22.936, -1.433, 21.503], [-21.27, -3.119, 21.503], [-19.604, -4.805, 21.503], [-25.112, -2.444, 21.503], [-23.447, -4.13, 21.503], [-21.781, -5.816, 21.503]]}, "notes_on_the_results": {"warnings": ["The ceramic's top, from which the height is taken, is at its highest O, and 0.56 Å above the bare face's. Of the atoms in its outer 1 Å, 2 of 8 O have risen by 0.26 to 0.81 Å, 2 of 4 Y have risen by 0.16 to 0.22 Å and 4 of 8 O have sunk by 0.13 to 0.23 Å. The rest have kept their heights within 0.1 Å."]}, "run_times": ["search of a film's placings with PET-MAD (136 atoms): 153 s on 16 vCPUs (AMD EPYC).", "r²SCAN+rVV10 relaxation of a slab (136 atoms): 2,811 s on 60 vCPUs (Intel Xeon).", "r²SCAN+rVV10 relaxation of a slab, 5 runs (64 to 72 atoms): 57 to 1,156 s each on 16 vCPUs (AMD EPYC, Intel Xeon).", "r²SCAN+rVV10 levels of a slab (136 atoms): 160 s on 60 vCPUs (Intel Xeon)."]}